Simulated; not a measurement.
{"formula": "Mn4B2S6O25", "space_group": "P-3", "property": "orbital make-up of the electronic states", "method": {"name": "r²SCAN+U (U = 1.7 eV on Mn), with Löwdin's projections of the states", "program": "our DFT code", "known_error": "In our tests on eleven compounds of Cr to Ni, VASP's U, which acts on other orbitals than our DFT code's, gave the d states 1 to 9 points more of the valence edge, in one made the lowest empty state another band's, and moved the d states' centre up by up to 0.4 eV and the anion's p down by up to 0.6 in the five where those were compared, while another choice of orbitals often changes a share by 10 to 60% of itself."}, "notes": ["Our DFT code projects the states on free atoms' orbitals, made orthogonal by Löwdin's method, and our own script averages over energy, so counts and shares are approximate.", "A shell's centre is the mean energy of the middle 80% of its filled states, over all its element's atoms, and its marks are the means around their 10% and 90% points. Its count includes its share of the bonds, so a formally empty shell has one too.", "Energies are from the valence-band top, and states are counted down to −12 eV. A shell may have gaps between its marks, so its centre is a mean and needn't be a level. Weight in a distant band can pull a mark far out, and the centre too.", "The U lowers the filled states of the shell that it acts on and raises the empty ones, so these figures depend on its size.", "The shares of the highest filled and the lowest empty state are means over any states that are degenerate with them. Those within 0.3 eV can differ, since a flatter band nearby can outweigh that state.", "The rest of the states lies in shells that aren't named, such as most elements' outer s, or in no orbital, as between the atoms. Most metals' empty p shells aren't projected on, so their neighbours' counts and shares take in part of that weight.", "The remaining notes are on the crystal's structure and ground state.", "In our tests on oxides of divalent Mn or Ni, the gap in r²SCAN with a U was mostly too narrow, by up to 1.8 eV.", "r²SCAN+U can choose the wrong magnetic order, or give one to a crystal that really has none."], "caution": "Some of these results are doubtful; see the notes after them.", "structure": {"cell": {"a": 8.132, "c": 7.786}, "sites": [["Mn", "2d", "1/3", "2/3", 0.0441], ["Mn", "2d", "1/3", "2/3", 0.4571], ["B", "2c", 0, 0, 0.1738], ["S", "6g", 0.0387, 0.345, 0.7509], ["O", "1a", 0, 0, 0], ["O", "6g", 0.0605, 0.87, 0.2535], ["O", "6g", 0.1178, 0.6109, 0.2506], ["O", "6g", 0.1502, 0.4146, 0.9082], ["O", "6g", 0.1535, 0.418, 0.5963]], "relaxed_in": "r²SCAN+U (U = 1.7 eV on Mn)", "starting_structure": "a calculated one from the Open Quantum Materials Database"}, "values": {"filled_shells": {"Mn 3d": {"electrons_per_atom": 5.1, "centre_eV": -1.75, "lower_mark_eV": -4.7, "upper_mark_eV": -0.1}, "B 2p": {"electrons_per_atom": 1.1, "centre_eV": -7.88, "lower_mark_eV": -10.7, "upper_mark_eV": -3.5}, "S 3p": {"electrons_per_atom": 1.2, "centre_eV": -7.16, "lower_mark_eV": -8.7, "upper_mark_eV": -3.9}, "O 2p": {"electrons_per_atom": 4.9, "centre_eV": -3.88, "lower_mark_eV": -8.2, "upper_mark_eV": -1.2}}, "shares_within_0.3_eV_of_the_valence_band_top_percent": {"Mn 3d": 54, "O 2p": 41, "S 3p": 1, "the rest": 4}, "shares_within_0.3_eV_of_the_conduction_band_bottom_percent": {"Mn 3d": 92, "O 2p": 2, "S 3p": 1, "the rest": 5}, "shares_of_the_highest_filled_state_percent": {"Mn 3d": 51, "O 2p": 45, "the rest": 4}, "shares_of_the_lowest_empty_state_percent": {"Mn 3d": 90, "O 2p": 2, "S 3p": 1, "the rest": 7}}, "ground_state": {"method": "r²SCAN+U", "program": "our DFT code", "energy_above_hull_meV_per_atom": 0, "magnetic_order": "ferrimagnetic"}, "notes_on_the_results": {"notes": ["What a shell has below the lowest energy that is counted, as in the 2s bands of N, O and F, is left out, so its count can be short. That limit may run through a band here, so the marks and centres of B 2p may depend on it.", "The remaining notes are on the crystal's structure and ground state.", "Its opposed Mn moments are equal, as in an antiferromagnet, and it counts as ferrimagnetic only because no symmetry relates their sites."]}, "run_times": {"this_property": ["Our DFT code, r²SCAN+U single point with density of states (37 atoms, 4×4×4 k-mesh, 448-point k-mesh for the density of states, spin-polarised): 94 s on 16 vCPUs (AMD EPYC)."]}}